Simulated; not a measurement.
{"formula": "Cu3Sn4O12", "space_group": "Im-3", "property": "electric field gradients and quadrupole couplings", "method": {"name": "r²SCAN", "program": "dft", "known_error": "In our tests on 74 crystals, none a known magnet or with a U, 83 quadrupole couplings lay typically 10% from the measured ones, but small ones can be far off, and in four salts with nearly degenerate d orbitals Fe's Mössbauer splittings were mostly 1.6 to 3 times too large."}, "notes": ["The gradients are for atoms at rest. Vzz is the tensor's principal value of largest size. A coupling is the size of eQVzz/h, for the isotope's tabulated quadrupole moment Q (Stone, IAEA, INDC(NDS)-0833, 2021).", "Spin–orbit coupling is left out, which can move the gradients at and beside Sn. In our tests it moved some heavy elements' by next to nothing, and Bi's in Bi₂Se₃ by over half.", "The gradients are those of the magnetic state, whose order, uneven filling of the orbitals or slight distortion can give a site a gradient or an asymmetry that the structure's symmetry forbids. Where it makes a site's atoms differ, the largest is given. An NQR line leaves out the hyperfine field of that order, which would split it.", "The remaining notes are on the crystal's structure and ground state.", "Without a U, r²SCAN can turn an insulating oxide or halide with moments into a metal.", "r²SCAN can give a metal moments that are too large, or that the real one lacks, and can choose the wrong order."], "caution": "Some of these results are doubtful; see the notes after them.", "values": {"sites": {"Cu": {"Vzz_1e21_V_per_m2": -11.8, "asymmetry": 0.04, "Vzz_axis": "along ⟨100⟩", "isotope": "63Cu", "quadrupole_coupling_size_MHz": 62.5, "highest_NQR_line_MHz": 31.3}, "Sn": {"Vzz_1e21_V_per_m2": 2.56, "asymmetry": 0.0}, "O": {"Vzz_1e21_V_per_m2": -12.6, "asymmetry": 0.12, "isotope": "17O", "quadrupole_coupling_size_MHz": 7.81, "highest_NQR_line_MHz": 2.34}}}, "structure": {"cell": {"a": 7.586}, "sites": [["Cu", "6b", 0, 0.5, 0.5], ["Sn", "8c", 0.25, 0.25, 0.25], ["O", "24g", 0, 0.1726, 0.3235]], "relaxed_in": "r²SCAN", "starting_structure": "a calculated one from the Materials Project"}, "ground_state": {"method": "r²SCAN", "program": "dft", "energy_above_hull_meV_per_atom": 69, "magnetic_order": "ferromagnetic", "kind_of_order_is_decided_in_this_method": false}, "notes_on_the_results": {"notes": ["Among the atoms of Cu, Vzz lies along 3 different directions.", "By Löwdin's projections, Cu's d orbitals hold 9.19 electrons, and dxy + dx²−y² − (dxz + dyz)/2 − dz² is −0.69, with z along the axis of Vzz. These counts move charge from anions to cations, so they compare only between sites with like neighbours, and to about 0.03 electron. A positive imbalance makes Vzz more positive, but uneven p orbitals, which aren't counted, often outweigh it.", "At Sn and O, a coarser mesh of k-points may change the gradient by up to a quarter, or by 0.04 × 10²¹ V/m² where it is small.", "The remaining notes are on the crystal's structure and ground state.", "The magnetic order is undecided, since the lowest states are too close to rank with confidence."]}, "run_times": {"this_property": ["r²SCAN single point with electric field gradients, 2 runs (19 atoms, spin-polarised): 15 s (8×8×8 k-mesh) and 26 s (864 k-points) on 16 vCPUs (AMD EPYC).", "r²SCAN single point (19 atoms, 8×8×8 k-mesh, spin-polarised): 23 s on 16 vCPUs (AMD EPYC).", "Together these used 17 vCPU-minutes."]}}